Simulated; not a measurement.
{"formula": "HfTiS4", "space_group": "C2/m", "property": "Seebeck coefficient against doping and temperature", "of": {"carriers": "holes"}, "method": {"name": "Boltzmann equation at a constant relaxation time, on r²SCAN's bands with spin–orbit coupling and without rVV10", "program": "The DFT code and BoltzTraP2 26.3.1", "known_error": "In our tests on 18 doped crystals with gaps under 1 eV in r²SCAN, it missed 76 measured coefficients by 24 μV/K in the median, and nine in ten by under 100."}, "notes": ["BoltzTraP2 interpolated the bands from 611 k-points that symmetry leaves distinct, and misses further points near the edges by about 1 meV.", "Each mass is that of one parabolic band with as many holes and the same conductivity or Seebeck coefficient. Those are of the holes alone, and count the undoped crystal's own among them.", "The values without an axis are for grains of all orientations side by side. In so low a symmetry the axes are the conductivity's principal ones, which are found anew at each doping and temperature.", "While one sign of carrier conducts, the coefficient depends on how the relaxation time changes with energy, and not on its length. The second set of values has scattering in proportion to the density of states, which in doped crystals missed measurements by more, nearly always falling short, and sometimes had the wrong sign.", "The highest power factor is sought among the dopings of 10¹⁷ to 10²¹ per cm³ that give the coefficient the carriers' own sign, and leave the Fermi level within 0.5 eV of the gap.", "Doping only moves the Fermi level in the static crystal's bands, which is crude at 10²¹ per cm³. Phonon drag and polarons are left out, and whether the crystal can be so doped or so heated isn't calculated."], "caution": "Some of these results are doubtful; see the notes after them.", "structure": {"cell": {"a": 13.117, "b": 3.528, "c": 6.107, "beta": 117.63}, "sites": [["Hf", "2a", 0, 0, 0], ["Ti", "2d", 0, 0.5, 0.5], ["S", "4i", 0.1209, 0, 0.7768], ["S", "4i", 0.3764, 0, 0.6996]], "relaxed_in": "r²SCAN+rVV10", "starting_structure": "a calculated one from the Alexandria database"}, "values": {"net_doping_per_cm3": [1e+18, 1e+19, 1e+20, 1e+21], "seebeck_coefficient_microvolt_per_K": {"300 K": [584, 386, 190, 53], "600 K": [329, 452, 266, 99], "900 K": [97, 232, 305, 134]}, "seebeck_coefficient_with_scattering_by_density_of_states_microvolt_per_K": {"300 K": [558, 361, 170, 31], "600 K": [338, 420, 232, 66], "900 K": [187, 275, 268, 97]}, "seebeck_coefficient_by_axis_microvolt_per_K": {"best conducting": {"300 K": [571, 372, 174, 33], "600 K": [542, 432, 237, 69], "900 K": [-122, 391, 277, 101]}, "second": {"300 K": [610, 412, 218, 67], "600 K": [31, 483, 298, 118], "900 K": [379, 51, 334, 153]}, "third": {"300 K": [611, 413, 218, 69], "600 K": [295, 471, 300, 120], "900 K": [76, 223, 326, 156]}}, "conductivity_over_relaxation_time_1e18_per_ohm_m_s": {"300 K": [0.042, 0.42, 4.2, 39], "600 K": [0.081, 0.41, 4.1, 39], "900 K": [0.75, 0.88, 4.0, 38]}, "conductivity_over_relaxation_time_by_axis_1e18_per_ohm_m_s": {"best conducting": {"300 K": [0.084, 0.83, 8.0, 50], "600 K": [0.11, 0.7, 6.6, 47], "900 K": [0.89, 1.0, 5.7, 43]}, "second": {"300 K": [0.022, 0.22, 2.3, 35], "600 K": [0.073, 0.28, 2.8, 36], "900 K": [0.74, 0.89, 3.2, 36]}, "third": {"300 K": [0.021, 0.21, 2.2, 34], "600 K": [0.057, 0.27, 2.7, 35], "900 K": [0.63, 0.72, 3.2, 35]}}, "undoped_seebeck_coefficient_microvolt_per_K": {"300 K": 70, "600 K": 75, "900 K": 79}, "undoped_seebeck_coefficient_with_scattering_by_density_of_states_microvolt_per_K": {"300 K": -251, "600 K": 121, "900 K": 174}, "undoped_seebeck_coefficient_by_axis_microvolt_per_K": {"best conducting": {"300 K": 818, "600 K": -270, "900 K": -141}, "second": {"300 K": -626, "600 K": 497, "900 K": 372}, "third": {"300 K": -56, "600 K": 14, "900 K": 60}}, "undoped_conductivity_over_relaxation_time_1e18_per_ohm_m_s": {"300 K": 0.0001, "600 K": 0.067, "900 K": 0.75}, "undoped_conductivity_over_relaxation_time_by_axis_1e18_per_ohm_m_s": {"best conducting": {"300 K": 0.00013, "600 K": 0.079, "900 K": 0.9}, "second": {"300 K": 0.00012, "600 K": 0.072, "900 K": 0.71}, "third": {"300 K": 6.1e-05, "600 K": 0.05, "900 K": 0.62}}, "undoped_carriers_of_each_sign_per_cm3": {"300 K": 1300000000000000.0, "600 K": 9.3e+17, "900 K": 1.1e+19}, "fermi_level_below_the_valence_band_top_eV": {"300 K": [-0.11, -0.05, 0.02, 0.19], "600 K": [-0.25, -0.15, -0.03, 0.18], "900 K": [-0.26, -0.23, -0.09, 0.16]}, "conductivity_mass_in_electron_masses": {"300 K": [0.67, 0.67, 0.67, 0.72], "600 K": [0.69, 0.69, 0.69, 0.72], "900 K": [0.71, 0.71, 0.71, 0.74]}, "seebeck_mass_in_electron_masses": {"300 K": [2.0, 2.0, 1.9, 1.8], "600 K": [1.8, 1.8, 1.8, 1.8], "900 K": [1.8, 1.8, 1.8, 1.7]}, "highest_power_factor_over_relaxation_time_1e10_W_per_m_K2_s": {"300 K": 15, "600 K": 40, "900 K": 69}, "doping_at_that_power_factor_per_cm3": {"300 K": 1e+20, "600 K": 5e+20, "900 K": 9e+20}, "seebeck_coefficient_at_that_power_factor_microvolt_per_K": {"300 K": 159, "600 K": 136, "900 K": 142}, "gap_of_these_bands_eV": 0.55}, "ground_state": {"method": "r²SCAN+rVV10", "program": "dft", "energy_above_hull_meV_per_atom": 18, "magnetic_order": "none"}, "notes_on_the_results": {"notes": ["The undoped crystal's own electrons and holes change the coefficient by 10 μV/K or more up to 10¹⁸ per cm³ at 600 K and up to 10¹⁹ at 900 K, and the second set's often at heavier doping and lower temperature too. Those values hang on the gap, and on giving electrons and holes the same relaxation time. r²SCAN usually makes a gap too narrow. HSE06 gives these bands a gap of 1.09 eV.", "The bands have a gap of 0.55 eV, against a gap of 0.57 eV without spin–orbit coupling.", "Within 0.3 eV of their top, the valence bands have maxima at Γ (one valley, shared by 2 bands) and at Γ (one valley, 0.15 eV lower).", "The undoped values hang on the gap, and the coefficient above all on the assumption that electrons and holes have the same relaxation time. At 300 K the two sets disagree even in its sign, so the bands alone don't settle it. At 300 K they hold only for a perfect crystal, since a real one's defects can outnumber so few carriers. At 300 K the coefficient can be tens of μV/K off, since the sums count no state over 18 kT from the Fermi level.", "The remaining notes are on the crystal's structure and ground state.", "At its size, the gap in r²SCAN+rVV10 is typically 20 to 40% too narrow, by our tests, and can be under half the real one."]}, "run_times": {"this_property": ["r²SCAN single point, 2 runs (6 atoms): 8 s (80 k-points) and 11 s (288 k-points) on 4 vCPUs (AMD EPYC).", "r²SCAN single point with band energies (6 atoms, 200 k-points, bands at 285 k-points): 8 s on 16 vCPUs (AMD EPYC).", "r²SCAN single point with band energies (6 atoms, 200 k-points, bands at 46 k-points): 15 s on 4 vCPUs (AMD EPYC).", "r²SCAN+SOC single point with band energies, 3 runs (6 atoms, 135 k-points): from 6 s (bands at 85 k-points) to 49 s (bands at 261 k-points) on 16 vCPUs, summing to 84 s.", "BoltzTraP2, band interpolation and Boltzmann transport (6 atoms, 7 bands, 611 irreducible k-points): 11 s on 4 vCPUs (Intel Xeon).", "BoltzTraP2, band interpolation and search for valleys (6 atoms, 7 bands, 611 irreducible k-points): 6 s on 4 vCPUs (Intel Xeon).", "Together these used 28 vCPU-minutes."]}}